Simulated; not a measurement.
{"conductor": "Mo (bcc)", "grain_boundary": "asymmetric 61.9° boundary (1 -5 5)/(-7 -1 1) (Σ17)", "guest": "O", "series": ["One O atom in each repeat of the asymmetric 61.9° boundary (1 -5 5)/(-7 -1 1) (Σ17) of Mo (bcc)"], "method_of_the_energies": "Plane-wave PAW DFT in our DFT code, at 0 K, without vibrations or spin–orbit coupling. The periodic cell has 276 atoms, and two boundaries about 15 Å apart, which an inversion makes alike. r²SCAN relaxed its atoms (to 0.015 eV/Å, on a coarser mesh, and without the program's test for saddles) and its third vector. The energies are single points on a mesh of 14 k-points in the whole zone, in a single layer along the normal, with a Gaussian smearing of 0.15 eV extrapolated to none, and with the search for lower electronic states on. Those in PBEsol and RPBE are on r²SCAN's structures, scaled evenly to each method's own bulk volume. The plane waves fade out smoothly around 540 eV in r²SCAN, 510 eV in PBEsol and 510 eV in RPBE. The segregation energy is the cost of moving the guest to the boundary from the perfect crystal, so a negative one favours the boundary. In the perfect crystal the guest has the lowest of 3 forms that r²SCAN relaxed, in holes that a learned potential proposed or in an atom's place. That cell is fixed, and has 144 sites and 64 k-points. Any of the host's atoms that are gained or lost count at the bulk's energy. The clean boundary has the same cutoffs and k-points.", "method_of_the_resistance": "Landauer transmission at zero bias between two semi-infinite perfect crystals, from plane-wave PAW DFT in our DFT code, in r²SCAN, PBEsol and LAK (the meta-GGA of Lebeda, Aschebrock and Kümmel), all on one structure. The junction's potential comes from a slab of 411 atoms, with about 15 Å or more of each crystal, k-points that span 38 Å or more, a Gaussian smearing of 0.1 eV and no search for lower electronic states. Each crystal's potential comes from a bulk run of its own. The plane waves fade out smoothly around 540 eV in r²SCAN, 510 eV in PBEsol and 570 eV in LAK. The conductance per area, G, is averaged over the electrons' energies at 300 K, with the atoms at rest, and is summed over 38 inequivalent k-points in r²SCAN, on a fixed mesh of 12×6. With G₁ and G₂ the perfect crystals' ballistic conductances, the specific resistance is 1/G − (1/G₁ + 1/G₂)/2, a formula that takes the arriving electrons' directions to be randomised. 1 fΩ m² is 10⁻¹⁵ Ω m². The junction is one boundary of the periodic cell, cut midway to the next on each side, and not relaxed again. The program's second, refined self-consistent run was left out.", "structure_found_by": "The clean boundary is the lowest that r²SCAN relaxed after a search on learned potentials. The learned potential PET-MAD relaxed one O atom in each of 236 of the boundary's holes, which gave 60 unlike sites that lie within 4 Å of its plane and beside a disturbed atom. This series takes that potential's three lowest, and others spread evenly over its ranks. This one was number 13 from the lowest, and r²SCAN relaxed it, with no annealing. The guests repeat with the cell.", "tests": "For three lone O and C atoms at such boundaries in Ru and Cu, finer meshes at the boundary changed the segregation energy by at most 0.025 eV (2.5%). A finer sum over k-points, with 15 Å of each crystal in place of 11, changed the added resistance by at most 3% of itself. Thicker grains weren't tested with a guest. Without one, grains about 1.7 times as thick changed the resistance by 7% in MoSi2, by 4% in Cu and by under 2% in seven other conductors. On 15 ordered grain boundaries in 11 conductors, 25 Å of each crystal in the slab changed the resistance by at most 0.5%. As a second code, SIESTA with TBtrans repeated 21 of our smaller general boundaries and faults in PBEsol, on the same structures and by the same formula. Of those, 9 had guests, and all were drawn at random. Our DFT code's whole resistance differed from SIESTA's by a median 0.9%, and by at most 19%.", "lab_check": "We found no usable measurement of what a known amount of an impurity adds to a boundary's resistance. On elemental metals' clean boundaries this method missed its lab check, as in earlier studies, since real polycrystals resisted up to several times as much. These energies haven't been compared with measurements.", "geometry": {"chosen": "At random, from the boundaries with unlike planes on the two sides that fit a small periodic cell, are turned by over 15° and lie over 10° from a symmetric one, leaving out those near Σ3 to Σ11. It stands for a general boundary, but isn't a draw from a real film's.", "lower grain": {"plane": "(1 -5 5)", "along_x": "[0 -1 -1]"}, "upper grain": {"plane": "(-7 -1 1)", "along_x": "[0 -1 -1]"}, "disorientation_deg": 61.9, "that_smallest_equivalent_rotation's_axis_from_the_boundary's_normal_deg": 37, "sigma": 17, "largest_strain_of_either_grain_in_the_plane_percent": 0.0, "r²SCAN_lattice_constants_A": [3.151, 3.151, 3.151]}, "guests_per_nm2": 0.71, "segregation_energy_eV": {"r²SCAN": -2.21, "PBEsol": -2.22, "RPBE": -2.15}, "resistance": {"r²SCAN": {"specific_resistance_fOhm_m2": 1.0, "conductance_per_fOhm_m2": 0.5454, "perfect_crystal's_ballistic_conductance_per_fOhm_m2": {"lower grain": 1.17, "upper grain": 1.24}, "percent_of_channels_reflected": {"lower grain": 53.4, "upper grain": 55.9}, "percent_that_must_reflect_for_want_of_a_channel_at_the_same_wavevector_of_this_cell": {"lower grain": 4.0, "upper grain": 9.0}, "change_in_the_resistance_on_every_other_k_point_percent": 0.4}, "PBEsol": {"specific_resistance_fOhm_m2": 0.95, "conductance_per_fOhm_m2": 0.5701, "perfect_crystal's_ballistic_conductance_per_fOhm_m2": {"lower grain": 1.21, "upper grain": 1.28}, "percent_of_channels_reflected": {"lower grain": 53.0, "upper grain": 55.3}, "percent_that_must_reflect_for_want_of_a_channel_at_the_same_wavevector_of_this_cell": {"lower grain": 4.0, "upper grain": 9.0}, "change_in_the_resistance_on_every_other_k_point_percent": -0.2}, "LAK": {"specific_resistance_fOhm_m2": 1.07, "conductance_per_fOhm_m2": 0.5185, "perfect_crystal's_ballistic_conductance_per_fOhm_m2": {"lower grain": 1.13, "upper grain": 1.2}, "percent_of_channels_reflected": {"lower grain": 54.1, "upper grain": 56.8}, "percent_that_must_reflect_for_want_of_a_channel_at_the_same_wavevector_of_this_cell": {"lower grain": 4.0, "upper grain": 10.0}, "change_in_the_resistance_on_every_other_k_point_percent": 1.2}}, "its_range_across_methods_as_percent_of_their_mean": 11.9, "resistivity_that_one_such_boundary_across_a_line_every_10_nm_would_add_uOhm_cm": {"r²SCAN": 10.0, "PBEsol": 9.5, "LAK": 10.7}, "the_clean_boundary": {"r²SCAN_energy_J_m2": 1.98, "specific_resistance_fOhm_m2": {"r²SCAN": 0.952, "PBEsol": 0.899, "LAK": 1.02}}, "added_resistance": {"fOhm_m2": {"r²SCAN": 0.05, "PBEsol": 0.051, "LAK": 0.045}, "as_percent_of_the_clean": {"r²SCAN": 5.3, "PBEsol": 5.7, "LAK": 4.4}, "agreement": "Every method has the resistance rise.", "fOhm_m2_on_every_other_k_point": {"r²SCAN": 0.053, "PBEsol": 0.052, "LAK": 0.043}}, "the_boundary": {"about": "In r²SCAN, against the perfect crystal with as many atoms. An atom is disturbed if its dozen or so nearest neighbours lie, as a root mean square, over 0.27 Å from their places on either side. Those counts, the distances and the holes are of the host's atoms alone. A guest's neighbours reach to 1.25 times its shortest bond to another element, allowing for the atoms' sizes.", "guests": [{"height_over_the_boundary's_plane_A": -0.8, "neighbours_A": [["Mo", 2.01], ["Mo", 2.01], ["Mo", 2.05], ["Mo", 2.08]], "Voronoi_volume_A3": 12.4, "Bader_charge_e": -1.22}], "the_guest_in_the_bulk": {"sort": "an added atom", "neighbours_A": [["Mo", 1.94], ["Mo", 1.94], ["Mo", 2.12], ["Mo", 2.2], ["Mo", 2.28], ["Mo", 2.42]], "Voronoi_volume_A3": 9.8, "Bader_charge_e": -1.28}, "farthest_that_a_host_atom_moved_A": 0.29, "with_the_guests": {"repeat's_area_A2": 141.8, "excess_volume_A3_per_A2": 0.28, "disturbed_atoms_per_nm2": 30.3, "thickness_of_their_layer_A": 5.3, "change_in_pairs_within_3.8_A_per_nm2": {"Mo–Mo": -10.9}, "shortest_distances_A": {"Mo–Mo": {"here": 2.42, "in_the_bulk": 2.73}}, "roomiest_hole's_distance_to_its_atoms_A": {"here": 2.23, "in_the_bulk": 1.76}}, "clean": {"repeat's_area_A2": 141.8, "excess_volume_A3_per_A2": 0.24, "disturbed_atoms_per_nm2": 29.6, "thickness_of_their_layer_A": 5.2, "change_in_pairs_within_3.8_A_per_nm2": {"Mo–Mo": -5.6}, "shortest_distances_A": {"Mo–Mo": {"here": 2.39, "in_the_bulk": 2.73}}, "roomiest_hole's_distance_to_its_atoms_A": {"here": 2.19, "in_the_bulk": 1.76}}}, "structure": {"repeat_in_the_plane_A": [[8.9117, 0.0, 0.0], [2.2279, 15.9106, 0.0]], "lower_crystal": {"fills_the_heights_below_A": -0.11, "vectors_A": [[-4.4558, 0.0, 0.0], [-2.2279, -15.9106, 0.0], [2.2279, 1.5599, 0.2206]], "atoms_A": [["Mo", 7.798, 7.955, 0.0]]}, "atoms_between_A": [["Mo", 3.341, 7.957, -0.002], ["Mo", 7.799, 7.954, 0.002], ["Mo", 10.026, 9.515, 0.226], ["Mo", 5.572, 9.515, 0.228], ["Mo", 7.796, 11.071, 0.455], ["Mo", 3.349, 11.071, 0.456], ["Mo", 5.573, 12.63, 0.683], ["Mo", 10.029, 12.625, 0.682], ["Mo", 7.8, 14.188, 0.897], ["Mo", 3.343, 14.186, 0.899], ["Mo", 10.028, 15.749, 1.097], ["Mo", 5.573, 15.751, 1.099], ["Mo", 5.571, 1.414, 1.299], ["Mo", 1.115, 1.411, 1.301], ["Mo", 7.797, 2.98, 1.519], ["Mo", 3.338, 2.981, 1.52], ["Mo", 1.111, 4.536, 1.752], ["Mo", 5.564, 4.54, 1.76], ["Mo", 7.79, 6.087, 1.992], ["Mo", 3.338, 6.087, 1.999], ["Mo", 5.559, 7.641, 2.217], ["Mo", 1.109, 7.643, 2.221], ["Mo", 7.795, 9.206, 2.426], ["Mo", 3.339, 9.206, 2.431], ["Mo", 10.032, 10.766, 2.662], ["Mo", 5.571, 10.761, 2.673], ["Mo", 3.348, 12.32, 2.898], ["Mo", 7.804, 12.318, 2.9], ["Mo", 5.577, 13.87, 3.108], ["Mo", 10.031, 13.871, 3.113], ["Mo", 7.806, 15.437, 3.29], ["Mo", 3.347, 15.438, 3.292], ["Mo", 3.347, 1.104, 3.476], ["Mo", 7.802, 1.106, 3.476], ["Mo", 1.116, 2.68, 3.703], ["Mo", 5.572, 2.679, 3.703], ["Mo", 7.788, 4.239, 3.973], ["Mo", 3.348, 4.236, 3.977], ["Mo", 1.107, 5.783, 4.251], ["Mo", 5.562, 5.782, 4.268], ["Mo", 7.763, 7.319, 4.395], ["Mo", 3.343, 7.314, 4.423], ["Mo", 10.013, 8.894, 4.611], ["Mo", 5.567, 8.89, 4.617], ["Mo", 7.808, 10.477, 4.851], ["Mo", 3.343, 10.464, 4.872], ["Mo", 5.584, 12.023, 5.148], ["Mo", 10.04, 12.02, 5.151], ["Mo", 7.809, 13.57, 5.361], ["Mo", 3.358, 13.567, 5.362], ["Mo", 5.583, 15.128, 5.473], ["Mo", 10.036, 15.129, 5.479], ["Mo", 1.118, 0.789, 5.616], ["Mo", 5.58, 0.796, 5.617], ["Mo", 3.351, 2.402, 5.859], ["Mo", 7.802, 2.387, 5.86], ["Mo", 1.11, 3.914, 6.175], ["Mo", 5.571, 3.941, 6.203], ["Mo", 7.788, 5.456, 6.574], ["Mo", 3.363, 5.437, 6.578], ["Mo", 3.347, 8.533, 6.625], ["Mo", 7.771, 8.49, 6.631], ["Mo", 0.992, 6.984, 6.656], ["Mo", 5.589, 6.975, 6.886], ["Mo", 5.59, 10.088, 7.048], ["Mo", 10.041, 10.08, 7.066], ["Mo", 7.826, 11.697, 7.398], ["Mo", 3.379, 11.712, 7.403], ["Mo", 10.05, 13.351, 7.632], ["Mo", 5.599, 13.351, 7.637], ["Mo", 3.353, 14.953, 7.706], ["Mo", 7.817, 14.948, 7.707], ["Mo", 3.348, 0.572, 7.723], ["Mo", 7.808, 0.588, 7.739], ["Mo", 1.127, 2.008, 7.941], ["Mo", 5.579, 1.99, 7.943], ["O", 2.279, 6.395, 8.076], ["Mo", 7.794, 3.471, 8.421], ["Mo", 3.405, 3.391, 8.463], ["Mo", 5.607, 4.955, 8.88], ["Mo", 1.166, 4.888, 8.921], ["Mo", 7.87, 9.259, 8.926], ["Mo", 3.431, 9.307, 8.934], ["Mo", 10.085, 11.307, 9.337], ["Mo", 5.636, 11.305, 9.338], ["Mo", 7.855, 6.595, 9.495], ["Mo", 3.461, 6.662, 9.677], ["Mo", 3.398, 13.358, 9.687], ["Mo", 7.857, 13.353, 9.688], ["Mo", 5.633, 15.511, 10.005], ["Mo", 10.09, 15.505, 10.008], ["Mo", 5.661, 8.776, 10.26], ["Mo", 10.093, 8.802, 10.265], ["Mo", 1.17, 2.09, 10.415], ["Mo", 5.643, 2.101, 10.427], ["Mo", 7.866, 11.003, 10.793], ["Mo", 3.417, 11.003, 10.799], ["Mo", 7.873, 4.256, 10.863], ["Mo", 3.409, 4.267, 10.884], ["Mo", 5.638, 13.175, 11.173], ["Mo", 10.094, 13.175, 11.175], ["Mo", 1.162, 6.384, 11.285], ["Mo", 5.674, 6.37, 11.29], ["Mo", 7.866, 15.39, 11.475], ["Mo", 3.411, 15.388, 11.48], ["Mo", 7.87, 8.501, 11.825], ["Mo", 3.425, 8.491, 11.826], ["Mo", 3.415, 1.684, 11.852], ["Mo", 7.866, 1.679, 11.86], ["Mo", 10.099, 10.675, 12.315], ["Mo", 5.642, 10.678, 12.318], ["Mo", 1.184, 3.889, 12.325], ["Mo", 5.644, 3.89, 12.332], ["Mo", 7.867, 12.885, 12.739], ["Mo", 3.411, 12.889, 12.743], ["Mo", 7.87, 6.061, 12.801], ["Mo", 3.415, 6.058, 12.817], ["Mo", 5.64, 15.094, 13.086], ["Mo", 10.094, 15.091, 13.089], ["Mo", 1.186, 8.213, 13.328], ["Mo", 5.645, 8.21, 13.33], ["Mo", 1.183, 1.357, 13.445], ["Mo", 5.639, 1.354, 13.451], ["Mo", 3.414, 10.383, 13.824], ["Mo", 7.869, 10.384, 13.826], ["Mo", 7.868, 3.537, 13.892], ["Mo", 3.41, 3.539, 13.893], ["Mo", 5.641, 12.581, 14.247], ["Mo", 10.096, 12.582, 14.247], ["Mo", 1.185, 5.727, 14.378], ["Mo", 5.643, 5.727, 14.384], ["Mo", 7.868, 14.786, 14.596], ["Mo", 3.413, 14.784, 14.596], ["Mo", 3.414, 7.903, 14.894], ["Mo", 7.868, 7.902, 14.896], ["Mo", 3.41, 1.06, 14.966], ["Mo", 7.869, 1.059, 14.968], ["Mo", 10.097, 10.08, 15.38], ["Mo", 5.641, 10.079, 15.382]], "upper_crystal": {"fills_the_heights_above_A": 15.396, "vectors_A": [[-4.4558, 0.0, 0.0], [2.228, -15.9106, 0.0], [0.0, -6.8634, 0.2206]], "atoms_A": [["Mo", 10.095, 3.23, 15.506]]}}, "run_times": ["relaxations of the guest in the boundary's holes, on the learned potential PET-MAD (276 atoms): 1,483 s on 32 vCPUs (AMD EPYC).", "r²SCAN relaxation of the boundary with its guest, in our DFT code (276 atoms): 24 s on one H200.", "r²SCAN single points of the grains' perfect crystals, in our DFT code (1 atoms): 9 s on one H200.", "r²SCAN relaxation of the clean boundary, in our DFT code (274 atoms): 12 s on one H200.", "relaxations of the guest in the perfect crystal's holes, on the learned potential PET-MAD (145 atoms): 72 s on 32 vCPUs (AMD EPYC).", "r²SCAN relaxation of the guest in the perfect crystal, in our DFT code, 3 runs (144 to 145 atoms): 22 to 33 s each on one H200.", "r²SCAN single point of the perfect supercell, in our DFT code, 2 runs (144 atoms): 8 to 79 s each on one H200.", "r²SCAN single point of the guest in the perfect crystal, in our DFT code (145 atoms): 90 s on one H200.", "PBEsol relaxation of the bulk, in our DFT code (1 atoms): 7 s on 16 vCPUs (AMD EPYC).", "PBEsol single point of the guest in the perfect crystal, in our DFT code (145 atoms): 57 s on one H200.", "PBEsol single point of the perfect supercell, in our DFT code (144 atoms): 38 s on one H200.", "RPBE relaxation of the bulk, in our DFT code (1 atoms): 9 s on 16 vCPUs (AMD EPYC).", "RPBE single point of the guest in the perfect crystal, in our DFT code (145 atoms): 58 s on one H200.", "RPBE single point of the perfect supercell, in our DFT code (144 atoms): 38 s on one H200.", "r²SCAN single point of the bicrystal with its guests, in our DFT code (276 atoms): 152 s on one H200.", "r²SCAN single points of the grains' perfect crystals, in our DFT code (1 atoms): 15 s on one H100.", "PBEsol single point of the bicrystal with its guests, in our DFT code (276 atoms): 87 s on one H200.", "PBEsol single points of the grains' perfect crystals, in our DFT code (1 atoms): 26 s on one H200.", "RPBE single point of the bicrystal with its guests, in our DFT code (276 atoms): 94 s on one H200.", "RPBE single points of the grains' perfect crystals, in our DFT code (1 atoms): 10 s on one H200.", "r²SCAN single point of the bicrystal, in our DFT code (274 atoms): 152 s on one H200.", "PBEsol single point of the bicrystal, in our DFT code (274 atoms): 77 s on one H200.", "RPBE single point of the bicrystal, in our DFT code (274 atoms): 82 s on one H200.", "r²SCAN transmission in our DFT code, 2 runs (410 to 411 atoms): 492 to 498 s each on one H200.", "PBEsol transmission in our DFT code, 2 runs (410 to 411 atoms): 428 to 430 s each on one H200.", "LAK transmission in our DFT code, 2 runs (410 to 411 atoms): 513 to 527 s each on one H200.", "r²SCAN relaxation of the boundary with its guests taken out again, in our DFT code (274 atoms): 24 s on one H200."]}